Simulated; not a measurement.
{"formula": "SnSe0.1Te0.9", "space_group": "Pnma", "property": "random alloy", "of": {"alloy": "SnSe1-xTex", "x": 0.9}, "method": {"name": "r²SCAN+rVV10 on a special quasirandom cell of 80 atoms, at 0 K and without the entropy of mixing; the gap is HSE06's without spin–orbit coupling, self-consistent on one k-point, plus what a dense mesh adds in the end members, and with degenerate band edges averaged", "program": "Our DFT code, and icet 4.0 for the arrangement", "known_error": "In our tests on 27 semiconductors to which it gave under 1 eV, HSE06 missed the measured gap by 0.2 eV on average."}, "notes": ["A point with no name holds a band edge of an end member, and in the alloy may lie on a valley's slope.", "The cell holds only 4 Se atoms, so it is a rough stand-in for a random alloy, above all for the bowing.", "The distances are means over each shared site's 3 nearest atoms.", "The formation energy is relative to grey Sn, trigonal Se and trigonal Te.", "Coordinates of k are in the reciprocal axes of the conventional cell."], "structure": {"cell": {"a": 12.158, "b": 4.39, "c": 4.762}, "sites": [["Sn", "4c", 0.1186, 0.25, 0.0965], [{"Se": 0.1, "Te": 0.9}, "4c", 0.357, 0.25, 0.0092]], "relaxed_in": "r²SCAN+rVV10", "starting_structure": "one between the relaxed SnSe and SnTe, both begun in the structure of SnSe, which is a calculated one from the Materials Project"}, "values": {"band_gap_eV": 0.59, "band_gap_with_spin_orbit_eV": null, "gap_type": "indirect", "valence_top_at": "near k = (0, 0, 0.37)", "conduction_bottom_at": "Γ", "least_direct_gap_eV": 1.03, "gaps_to_the_conduction_edge_at_other_points_eV": {"near k = (0, 0.3, 0.24)": 0.86, "near k = (0, 0.22, 0)": 0.92, "near k = (0, 0.32, 0)": 0.94}, "bowing_at_this_x_eV": -0.23, "end_members_gaps_in_this_structure_eV": {"SnSe": 1.04, "SnTe": 0.47}, "mixing_energy_meV_per_atom": 3.7, "interaction_parameter_eV_per_shared_site": 0.083, "formation_energy_eV_per_atom": -0.287, "density_g_per_cm3": 6.31, "volume_Å3_per_atom": 31.77, "volume_above_vegards_law_percent": 0.3, "mean_nearest_neighbour_distances_Å": {"Sn–Se": 2.78, "Sn–Te": 2.97}}, "ground_state": {"method": "r²SCAN+rVV10", "program": "our DFT code", "energy_above_hull_meV_per_atom": 15}, "repeats": [{"of": "a random alloy's supercell", "report": ["Where the record gives no value, any figure that this repeat has for it isn't a value either.", "VASP and our DFT code each calculated the alloy's cell and its end members' again in r²SCAN+rVV10, with the atoms held. The cell had fewer k-points than for its values, whose error the two codes share.", "VASP's mixing energy is 0.0 meV per atom lower, and its forces on the cell differ by up to 0.03 eV/Å.", "On those k-points the cell's gap is 0.46 eV in VASP, and 0.45 in our DFT code. HSE06 wasn't repeated."], "run_times": {"this_calculation": ["Our DFT code, r²SCAN+rVV10 single point with band energies (80 atoms, 1 k-point, bands at 2 k-points): 38 s on 16 vCPUs (AMD EPYC).", "Our DFT code, r²SCAN+rVV10 single point with band energies, 2 runs (8 atoms, bands at 2 k-points): 9 s (168 k-points) and 14 s (192 k-points) on 4 vCPUs (AMD EPYC)."]}}], "notes_on_the_results": {"notes": ["The gap with spin–orbit coupling has no value, since the coupling was calculated in r²SCAN+rVV10, whose gap is too small here, beside the coupling's strength in these elements, for its change to be carried over safely to HSE06.", "The bowing is of the gap from near k = (0, 0, 0.37) to Γ, which is 1.37 eV in SnSe and 0.48 in SnTe.", "Among measured and predicted phases the hull is of SnTe (Fm-3m) and SnSe (Pnma), and lies 11 meV per atom below the end members in this structure, from which the mixing energy is taken.", "The structure is the supercell's average, in SnSe's symmetry, and the atoms lie up to 0.17 Å from its sites. A learned potential took the relaxation's first steps, and DFT finished it."]}, "run_times": {"this_property": ["Our DFT code, r²SCAN+rVV10 single point, 2 runs (8 atoms): 6 s (32 k-points) and 21 s (40 k-points, spin-polarised) on 4 vCPUs (Intel Xeon).", "Our DFT code, r²SCAN+rVV10 relaxation (8 atoms, 40 k-points, 9 steps): 10 s on 4 vCPUs (AMD EPYC).", "Our DFT code, r²SCAN+rVV10 relaxation (8 atoms, 192 k-points, 8 steps): 10 s on 16 vCPUs (AMD EPYC).", "Our DFT code, r²SCAN+rVV10 single point with band energies, 2 runs: 4 s (8 atoms, 48 k-points, bands at 84 k-points) and 2.8 min (80 atoms, 1 k-point, bands at 8 k-points) on 16 vCPUs.", "Our DFT code, r²SCAN+rVV10 single point with band energies, 5 runs (8 atoms): from 7 s (48 k-points, bands at 6 k-points) to 28 s (48 k-points, bands at 37 k-points) on 4 vCPUs (Intel Xeon), summing to 62 s.", "Our DFT code, r²SCAN+rVV10+SOC single point with band energies, 2 runs: 5 s (8 atoms, 32 k-points, bands at 14 k-points) and 2.1 min (80 atoms, 1 k-point, bands at 2 k-points) on 16 vCPUs.", "Our DFT code, r²SCAN+rVV10+SOC single point with band energies, 2 runs (8 atoms, 10 k-points, bands at 8 k-points): 22 to 24 s each on 4 vCPUs (Intel Xeon).", "The learned potential PET-MAD, first guess at the structure, which DFT may not use (8 atoms): 16 s on 4 vCPUs (AMD EPYC).", "Our DFT code, r²SCAN+rVV10 single point, 5 runs (8 atoms): from 6 s (50 k-points, light settings) to 13 s (80 k-points) on 4 vCPUs (AMD EPYC), summing to 49 s.", "Our DFT code, r²SCAN+rVV10 relaxation, 3 runs: from 13 s (8 atoms, 72 k-points, 9 steps) to 2.6 min (80 atoms, 2×2×2 k-mesh, 6 steps) on 16 vCPUs (AMD EPYC), summing to 3.1 min.", "Our DFT code, r²SCAN+rVV10 single point with band energies (8 atoms, 100 k-points, bands at 121 k-points): 9 s on 16 vCPUs (AMD EPYC).", "Our DFT code, r²SCAN+rVV10 single point with band energies, 3 runs (8 atoms, 100 k-points): from 8 s to 11 s (both of those: bands at 10 k-points) on 4 vCPUs (AMD EPYC), summing to 28 s.", "The learned potential PET-MAD, relaxations of the shaken end members, with the choice of their supercell (80 atoms): 45 s on 4 vCPUs (AMD EPYC).", "Our DFT code, HSE06 single point with band energies, 4 runs (8 atoms, bands at 8 k-points): from 34 s to 91 s (both of those: 72 k-points) on 16 vCPUs (Intel Xeon), summing to 3.7 min.", "icet and the learned potential PET-MAD, search for a special quasirandom structure, and its relaxation to start DFT from (80 atoms): 42 s on 4 vCPUs (AMD EPYC).", "Our DFT code, HSE06 single point with unfolded bands (80 atoms, 1 k-point, bands at 5 k-points): 42 min on 32 vCPUs (AMD EPYC).", "Our DFT code, HSE06 single point with unfolded bands (80 atoms, 1 k-point, bands at 2 k-points): 42 min on 60 vCPUs (Intel Xeon).", "Together these used 68 vCPU-hours.", "Of these, the runs added for a random alloy's supercell (methods run: r²SCAN+rVV10, a learned potential, HSE06, r²SCAN+rVV10+SOC) used 68 vCPU-hours.", "A calculation may also rest on runs that weren't added for it.", "Its runs, timed or not, include those on its pure end members."]}}